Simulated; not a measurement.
{"formula": "Zr6CuAu", "space_group": "Pm-3", "property": "Bader charges", "method": {"name": "r²SCAN, with Bader's analysis of the density", "program": "our DFT code", "known_error": "In our tests on over 100 crystals, our DFT code's and VASP's mean charges of an element differed by 0.01 e in the median, and by about 0.3 e at most, in perchlorates, where our DFT code's match a calculation with all the electrons."}, "notes": ["A Bader charge is not an oxidation state: in a salt it's usually smaller, and in an alloy it also counts how the atoms share the space.", "Our own script averages the atoms' charges, and gives any maximum of the density on a bond between two like atoms of a non-metal or metalloid to those atoms.", "Electrons between the atoms, as in an electride, count as an atom's unless the density has a maximum there.", "The values leave out spin–orbit coupling."], "structure": {"cell": {"a": 5.476}, "sites": [["Zr", "6f", 0.2484, 0, 0.5], ["Cu", "1a", 0, 0, 0], ["Au", "1b", 0.5, 0.5, 0.5]], "relaxed_in": "r²SCAN", "starting_structure": "a calculated one from the Alexandria database"}, "values": {"mean_charges_e": {"Zr": 0.67, "Cu": -1.64, "Au": -2.35}, "mean_basin_volumes_Å3": {"Zr": 18.6, "Cu": 23.3, "Au": 29.3}}, "ground_state": {"method": "r²SCAN", "program": "our DFT code", "energy_above_hull_meV_per_atom": 63, "magnetic_order": "none"}, "run_times": {"this_property": ["Our DFT code, r²SCAN single point with Bader charges (8 atoms, 9×9×9 k-mesh): 23 s on 4 vCPUs (Intel Xeon)."]}}